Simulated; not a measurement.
{"formula": "CoV2S4", "space_group": "C2/m", "property": "phonon spectrum", "method": {"name": "harmonic phonons by finite displacements in r²SCAN", "program": "The DFT code for the forces and phonopy 4.13 for the interpolation, with our own scripts for the force constants and sums", "known_error": "In our tests on crystals that r²SCAN makes magnetic metals, the highest optical frequency at Γ, without any longitudinal shift, was typically 4% from the measured one and at worst 19% (12 crystals), but it gave a stable ferromagnet (hcp Co) a large imaginary mode in two programs."}, "notes": ["The force constants are from frozen waves at 12 distinct wavevectors, on a superlattice that is at least 11 Å across.", "The electrons are smeared by 0.15 eV, which weakens any anomaly that comes from the Fermi surface.", "The sums over the modes are given whether or not the crystal survives to each temperature, and leave out anharmonicity, thermal expansion, the electrons' part and the spins' part.", "The forces are those of its calculated ferrimagnetic order at 0 K.", "The k-points can move a metal's low modes far: in our tests a denser mesh raised one by half in one metal, and made a large imaginary one real in another.", "An instability that the Fermi surface causes between the calculated wavevectors could be missed, as could a weak one to a uniform strain.", "The Debye temperature is that of a Debye spectrum with the same mean frequency, and can lie far from the usual one, which rests on the sound waves.", "The dispersion's lines are in the reciprocal axes of the conventional cell, and run from Γ up to the wave that doubles the primitive cell. A point with * is interpolated, which is least sure for the lowest branches, and can make a real mode imaginary.", "Wavevectors q are in the reciprocal axes of the conventional cell.", "The remaining notes are on the crystal's structure and ground state.", "r²SCAN can give a metal moments that are too large, or that the real one lacks, and can choose the wrong order."], "caution": "Some of these results are doubtful; see the notes after them.", "structure": {"cell": {"a": 12.455, "b": 3.465, "c": 5.883, "beta": 116.81}, "sites": [["Co", "2a", 0, 0, 0], ["V", "4i", 0.2589, 0, 0.2915], ["S", "4i", 0.117, 0, 0.4502], ["S", "4i", 0.3641, 0, 0.0228]], "relaxed_in": "r²SCAN", "starting_structure": "a calculated one from the Materials Project"}, "values": {"has_imaginary_modes": false, "highest_frequency_cm-1": 399, "optical_frequencies_at_gamma_cm-1": [124, 148, 156, 168, 174, 216, 223, 244, 245, 280, 298, 299, 302, 308, 335, 346, 361, 391], "frequencies_at_zone_boundary_cm-1": {"q = (1, 0, 0)": [75, 91, 108, 112, 127, 158, 176, 181, 220, 230, 242, 252, 282, 289, 299, 306, 309, 332, 338, 360, 399], "q = (1, 0, 1/2)": [78, 82, 129, 134, 136, 138, 148, 184, 187, 240, 256, 264, 265, 300, 303, 309, 314, 325, 338, 365, 384], "q = (0, 0, 1/2)": [96, 104, 115, 116, 144, 155, 167, 168, 192, 234, 244, 245, 269, 298, 307, 307, 324, 332, 336, 367, 380], "q = (1/2, 1/2, 0)": [99, 122, 134, 165, 180, 183, 190, 199, 207, 246, 260, 280, 283, 301, 306, 306, 318, 326, 333, 361, 367], "q = (1/2, 1/2, 1/2)": [112, 115, 138, 149, 165, 176, 181, 207, 222, 254, 258, 260, 272, 285, 294, 322, 324, 331, 339, 368, 373]}, "dispersion_cm-1": {"(ζ, 0, 0)": {"ζ = 0": [0, 0, 0, 124, 148, 156, 168, 174, 216, 223, 244, 245, 280, 298, 299, 302, 308, 335, 346, 361, 391], "ζ = 1/4*": [26, 28, 42, 123, 145, 158, 170, 177, 215, 226, 240, 247, 281, 296, 299, 302, 309, 334, 345, 361, 392], "ζ = 1/2*": [49, 54, 81, 118, 136, 162, 172, 181, 215, 232, 236, 250, 284, 292, 300, 303, 310, 332, 343, 360, 396], "ζ = 3/4*": [67, 77, 112, 112, 123, 161, 175, 182, 218, 232, 239, 251, 285, 289, 299, 304, 310, 331, 340, 360, 398], "ζ = 1": [75, 91, 108, 112, 127, 158, 176, 181, 220, 230, 242, 252, 282, 289, 299, 306, 309, 332, 338, 360, 399]}, "(0, ζ, 0)": {"ζ = 0": [0, 0, 0, 124, 148, 156, 168, 174, 216, 223, 244, 245, 280, 298, 299, 302, 308, 335, 346, 361, 391], "ζ = 1/4*": [73, 95, 114, 151, 151, 156, 180, 202, 223, 223, 258, 272, 275, 295, 301, 306, 318, 333, 339, 361, 378], "ζ = 1/2*": [104, 116, 133, 171, 173, 184, 194, 195, 209, 250, 256, 274, 286, 301, 305, 311, 316, 325, 333, 360, 368], "ζ = 3/4*": [91, 115, 128, 129, 149, 165, 178, 197, 217, 247, 254, 267, 278, 293, 299, 315, 318, 331, 333, 351, 383], "ζ = 1": [75, 91, 108, 112, 127, 158, 176, 181, 220, 230, 242, 252, 282, 289, 299, 306, 309, 332, 338, 360, 399]}, "(0, 0, ζ)": {"ζ = 0": [0, 0, 0, 124, 148, 156, 168, 174, 216, 223, 244, 245, 280, 298, 299, 302, 308, 335, 346, 361, 391], "ζ = 1/8*": [33, 33, 49, 124, 145, 155, 168, 174, 213, 229, 242, 245, 280, 295, 302, 303, 309, 335, 345, 362, 389], "ζ = 1/4*": [63, 64, 94, 123, 139, 152, 164, 172, 209, 236, 238, 245, 278, 292, 302, 310, 313, 333, 343, 364, 386], "ζ = 3/8*": [85, 90, 118, 120, 141, 152, 158, 171, 202, 235, 243, 244, 272, 296, 304, 309, 322, 331, 339, 366, 382], "ζ = 1/2": [96, 104, 115, 116, 144, 155, 167, 168, 192, 234, 244, 245, 269, 298, 307, 307, 324, 332, 336, 367, 380]}}, "density_of_states": {"bin_width_cm-1": 20, "percent_of_modes": [0, 0, 1, 1, 3, 6, 7, 6, 9, 5, 6, 3, 7, 8, 7, 11, 11, 2, 6, 2]}, "mean_frequency_cm-1": 239, "mean_frequency_by_element_cm-1": {"Co": 136, "V": 225, "S": 271}, "debye_temperature_of_the_mean_frequency_K": 458, "widest_gap_cm-1": 0, "zero_point_energy_meV_per_atom": 44.4, "vibrational_free_energy_meV_per_atom": {"50 K": 44, "100 K": 42, "200 K": 31, "298 K": 9, "600 K": -97, "1000 K": -296}, "vibrational_entropy_J_per_K_mol_atoms": {"50 K": 1.3, "100 K": 5.9, "200 K": 16.6, "298 K": 25.0, "600 K": 41.3, "1000 K": 53.8}, "isochoric_heat_capacity_J_per_K_mol_atoms": {"50 K": 3.4, "100 K": 10.9, "200 K": 19.3, "298 K": 22.1, "600 K": 24.2, "1000 K": 24.7}, "isochoric_specific_heat_at_298_K_J_per_g_K": 0.536, "mean_on_site_force_constant_N_per_m": {"Co": 72, "V": 174, "S": 149}, "rms_displacement_along_one_axis_at_298_K_Å": {"Co": 0.094, "V": 0.074, "S": 0.075}, "rms_displacement_along_one_axis_at_0_K_Å": {"Co": 0.048, "V": 0.042, "S": 0.047}, "rms_displacement_by_axis_at_298_K_Å": {"Co": {"a": 0.095, "b": 0.101, "c": 0.092}, "V": {"a": 0.077, "b": 0.071, "c": 0.071}, "S": {"a": 0.076, "b": 0.075, "c": 0.071}}}, "ground_state": {"method": "r²SCAN", "program": "dft", "energy_above_hull_meV_per_atom": 30, "magnetic_order": "ferrimagnetic"}, "notes_on_the_results": {"notes": ["The zone's boundary is listed only where a wave doubles the cell. The softest mode there has 53% of its kinetic energy on V and 47% on S, and moves the atoms mostly along b.", "The spectrum has no gap wider than 6 cm⁻¹.", "It's calculated as a metal, without LO–TO splitting, so if the real crystal has a gap, the top of each band of modes may be too low.", "The remaining notes are on the crystal's structure and ground state.", "The ground state's bands, in r²SCAN, touch or overlap only slightly, and that functional can close a real gap."]}, "run_times": {"this_property": ["r²SCAN single point, 117 runs (spin-polarised): from 35 s (7 atoms, 864 k-points) to 7.0 min (42 atoms, 144 k-points) on 16 vCPUs (AMD EPYC), summing to 5.2 h.", "phonopy, phonon spectrum and thermal properties from given force constants (7 atoms): 2 s on 4 vCPUs (Intel Xeon).", "phonopy, phonon density of states from given force constants (7 atoms): 2 s on 4 vCPUs (Intel Xeon).", "phonopy, phonon dispersion from given force constants (7 atoms): 1 s on 4 vCPUs (Intel Xeon).", "Together these used 84 vCPU-hours."]}}